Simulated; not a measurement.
{"formula": "KCoMnS3", "space_group": "P2_1/m", "property": "relaxed structure and formation energy", "method": {"name": "r²SCAN", "program": "dft", "known_error": "On compounds other than oxides and halides in our tests, it missed measured formation enthalpies by 0.06 eV per atom and volumes by 1.6% on average. Its competing phases and elements may have used any of our builds. Put on one zero, their energies agreed within 0.13 meV per atom in nine of ten, but about one magnetic run in fifty ended in another state."}, "notes": ["A learned potential took the relaxation's first steps, and DFT finished it. No distortion of lower symmetry was looked for, except any that an order of spins or orbitals brings, so the crystal may be unstable against one.", "The hull is built from a list of measured and predicted phases of these elements, in the same method. Most of those were relaxed by a learned potential and then loosely by DFT, which in a few left the potential's cell as it was.", "In our tests the cohesive energies of 22 transition metals missed by 0.4 eV per atom on average, and a compound carries its elements' errors in proportion.", "A label such as S1 counts that element's sites, in the structure's order.", "Our list of phases has no other structure of this formula, so none was compared.", "Its gap is called direct or indirect in the zone of the magnetic cell, which is twice as large as the crystal's primitive cell and folds its bands.", "r²SCAN's large moments can open a gap in a chalcogenide or pnictide of Fe, Co or Ni that is really a metal, as FeSe is, though a real gap may also be over twice as wide.", "r²SCAN can choose the wrong magnetic order, or give one to a crystal that really has none."], "caution": "Some of these results are doubtful; see the notes after them.", "structure": {"cell": {"a": 8.407, "b": 3.556, "c": 9.391, "beta": 106.64}, "sites": [["K", "2e", 0.1931, 0.25, 0.221], ["Co", "2e", 0.0887, 0.25, 0.6037], ["Mn", "2e", 0.6435, 0.25, 0.1193], ["S", "2e", 0.1575, 0.25, 0.8548], ["S", "2e", 0.5288, 0.25, 0.8436], ["S", "2e", 0.8142, 0.25, 0.4943]], "relaxed_in": "r²SCAN", "before_relaxation": {"source": "a calculated one from the Alexandria database", "space_group": "P2_1/m", "cell": {"a": 8.165, "b": 3.522, "c": 9.027, "beta": 115.23}, "sites": [["K", "2e", 0.2408, 0.25, 0.2607], ["Co", "2e", 0.085, 0.25, 0.6084], ["Mn", "2e", 0.6904, 0.25, 0.161], ["S", "2e", 0.1254, 0.25, 0.862], ["S", "2e", 0.5225, 0.25, 0.8662], ["S", "2e", 0.7843, 0.25, 0.4458]]}}, "values": {"formation_energy_eV_per_atom": -0.939, "energy_above_hull_meV_per_atom": 48, "cohesive_energy_eV_per_atom": 3.88, "band_gap_eV": 0.1, "gap_is_direct": false, "least_direct_gap_eV": 0.54, "density_g_per_cm3": 3.08, "volume_Å3_per_atom": 22.42, "magnetic_order": "antiferromagnetic", "kind_of_order_is_decided_in_this_method": true, "net_moment_μB_per_formula_unit": 0.0, "dimensions_of_bonding": 3, "is_polar": false, "nearest_neighbours_Å": {"Co–S": 2.24, "Mn–S": 2.38, "K–S": 3.13}, "neighbours": {"K": "7 S at 3.13 to 3.37 Å", "Co": "4 S (1 at 2.24 and 3 at 2.26 Å) and 2 Co at 2.74 Å [CoS₄ tetrahedron, angles 104 to 114°]", "Mn": "5 S (2 at 2.38, 2 at 2.41 and 1 at 2.49 Å) [MnS₅ square pyramid]", "S1": "1 Co at 2.26 Å, 2 Mn at 2.41 Å and 3 K (2 at 3.34 and 1 at 3.37 Å)", "S2": "3 Mn (2 at 2.38 and 1 at 2.49 Å) and 2 K at 3.13 Å", "S3": "3 Co (1 at 2.24 and 2 at 2.26 Å) and 2 K at 3.23 Å"}, "shortest_distances_of_other_pairs_Å": {"Mn–Mn": 3.3, "Co–Mn": 3.41, "K–K": 3.56, "K–Co": 3.7}, "lowest_mixture_of_other_formulas": [{"formula": "K2Mn3S4", "space_group": "P2/c", "share_of_atoms": 0.438, "formation_energy_eV_per_atom": -1.301, "structure_is_from": "the Materials Project"}, {"formula": "Co3S4", "space_group": "Fd-3m", "share_of_atoms": 0.389, "formation_energy_eV_per_atom": -0.541, "structure_is_from": "the Materials Project"}, {"formula": "K2MnS2", "space_group": "Ibam", "share_of_atoms": 0.104, "formation_energy_eV_per_atom": -1.35, "structure_is_from": "the Materials Project"}, {"formula": "K2S3", "space_group": "Cmc2_1", "share_of_atoms": 0.069, "formation_energy_eV_per_atom": -0.955, "structure_is_from": "the Materials Project"}], "energy_above_that_mixture_meV_per_atom": 48}, "notes_on_the_results": {"notes": ["The crystal's relaxation moved far from the starting structure.", "Through its 4 S, Co shares edges with 2 Co, and corners with 2 Co (Co–S–Co 104°) and 2 Mn. Through its 5 S, Mn shares edges with 4 Mn, and corners with 2 Co. That count leaves out K.", "The formation energy is relative to bcc K, ferromagnetic fcc Co (lower in r²SCAN than its usual form), antiferromagnetic δ-Mn (lower in r²SCAN than its usual form) and orthorhombic S₈."]}, "run_times": {"relaxation_and_ground_state": ["The learned potential PET-OMat, first guess at the structure, which DFT may not use (12 atoms): 11 s on 4 vCPUs (Intel Xeon).", "r²SCAN single point (12 atoms, 48 k-points, spin-polarised): 29 s on 4 vCPUs (Intel Xeon).", "r²SCAN single point, 63 runs (spin-polarised): from 5 s (12 atoms, 120 k-points, light settings) to 71 s (24 atoms, 72 k-points, light settings) on 16 vCPUs, summing to 26 min.", "r²SCAN relaxation, 15 runs (spin-polarised): from 11 s (24 atoms, 36 k-points, 2 steps) to 4.7 min (24 atoms, 100 k-points, 10 steps) on 16 vCPUs, summing to 18 min.", "r²SCAN single point with band energies, 3 runs (24 atoms, 84 k-points, spin-polarised): from 42 s (bands at 63 k-points) to 49 s (bands at 30 k-points) on 16 vCPUs (Intel Xeon), summing to 2.3 min.", "Together these used 12 vCPU-hours."]}}